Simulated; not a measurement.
{"formula": "La2Pd4GaGe3", "space_group": "P-4m2", "property": "electric field gradients and quadrupole couplings", "method": {"name": "r²SCAN", "program": "our DFT code", "known_error": "In our tests on 74 crystals, 83 quadrupole couplings of various elements lay typically 10% from the measured ones, and within 25% four times in five, though small ones can be far off."}, "notes": ["The gradients are for atoms at rest. Vzz is the tensor's principal value of largest size. A coupling is the size of eQVzz/h, for the isotope's tabulated quadrupole moment Q (Stone, IAEA, INDC(NDS)-0833, 2021). A site's number counts its element's sites in the structure's order."], "caution": "Some of these results are doubtful; see the notes after them.", "values": {"sites": {"La": {"Vzz_1e21_V_per_m2": 3.46, "asymmetry": 0.58, "isotope": "139La", "quadrupole_coupling_size_MHz": 17.3, "highest_NQR_line_MHz": 3.57}, "Pd1": {"Vzz_1e21_V_per_m2": 2.41, "asymmetry": 0.0, "isotope": "105Pd", "quadrupole_coupling_size_MHz": 38.5, "highest_NQR_line_MHz": 11.5}, "Pd2": {"Vzz_1e21_V_per_m2": 2.4, "asymmetry": 0.0, "isotope": "105Pd", "quadrupole_coupling_size_MHz": 38.3, "highest_NQR_line_MHz": 11.5}, "Pd3": {"Vzz_1e21_V_per_m2": 2.64, "asymmetry": 0.27, "isotope": "105Pd", "quadrupole_coupling_size_MHz": 42.1, "highest_NQR_line_MHz": 12.4}, "Ga": {"Vzz_1e21_V_per_m2": -5.37, "asymmetry": 0.0, "Vzz_axis": "along c", "isotope": "69Ga", "quadrupole_coupling_size_MHz": 22.2, "highest_NQR_line_MHz": 11.1}, "Ge1": {"Vzz_1e21_V_per_m2": -7.2, "asymmetry": 0.0, "isotope": "73Ge", "quadrupole_coupling_size_MHz": 34.1, "highest_NQR_line_MHz": 5.69}, "Ge2": {"Vzz_1e21_V_per_m2": null}}}, "structure": {"cell": {"a": 4.374, "c": 10.17}, "sites": [["La", "2g", 0, 0.5, 0.2517], ["Pd", "1a", 0, 0, 0], ["Pd", "1b", 0.5, 0.5, 0], ["Pd", "2g", 0, 0.5, 0.6271], ["Ga", "1c", 0.5, 0.5, 0.5], ["Ge", "1d", 0, 0, 0.5], ["Ge", "2g", 0, 0.5, 0.8722]], "relaxed_in": "r²SCAN", "starting_structure": "a calculated one from the Alexandria database"}, "ground_state": {"method": "r²SCAN", "program": "our DFT code", "energy_above_hull_meV_per_atom": 0, "magnetic_order": "none"}, "notes_on_the_results": {"notes": ["In 10²¹ V/m², Vzz comes out as +0.32 (asymmetry 0.41) at Ge2. That isn't given as a value, since it changes much with the k-points.", "By Löwdin's projections, Ga's p orbital along the axis of Vzz holds 0.85 electrons, and the two across it 0.69 each on average. These counts move charge from anions to cations, so they compare only between sites with like neighbours, and to about 0.03 electron. In our tests an imbalance of under 0.2 electron followed the gradient poorly.", "The gradient at Pd1, Pd2 and Pd3 is what is left of large parts that cancel. In our repeats of gradients over 0.3 × 10²¹ V/m² that passed our other checks, our DFT code's and VASP's sizes differed by over a quarter at 3 of 36 sites of Pd and 12 of 55 of Pt.", "At La, Pd1, Pd2, Pd3 and Ge1, a coarser mesh of k-points may change the gradient by up to a quarter, or by 0.04 × 10²¹ V/m² where it is small."]}, "run_times": {"this_property": ["Our DFT code, r²SCAN single point with electric field gradients (10 atoms, 2,028 k-points): 31 s on 16 vCPUs (AMD EPYC).", "Our DFT code, r²SCAN single point with electric field gradients (10 atoms, 968 k-points): 53 s on 4 vCPUs (AMD EPYC).", "Our DFT code, r²SCAN single point (10 atoms, 432 k-points): 44 s on 4 vCPUs (AMD EPYC).", "Together these used 15 vCPU-minutes."]}}